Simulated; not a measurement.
{"formula": "Ba3Ce2O5F2", "space_group": "I4/mmm", "property": "effective masses", "method": {"name": "r²SCAN+U without spin–orbit coupling or phonons, as the bare bands' conductivity masses, averaged over each edge's carriers at 300 K", "program": "The DFT code and BoltzTraP2 26.3.1"}, "notes": ["A carrier's mass is the harmonic mean over directions.", "The distance to the next band is the least at one k-point, among the states within 0.1 eV of the edge.", "The moments are held in their order, which a real crystal may have lost at 300 K. Another order, even of nearly the same energy, can halve or double a heavy mass.", "Values are capped at 50 mₑ. A heavier mass is only rough, and the interpolation's noise can make it far too light.", "These masses can depend strongly on the U, and with the same U two codes differed by a quarter in one of our tests. Real carriers in such a crystal may hop as small polarons, which are left out.", "The remaining notes are on the crystal's structure and ground state.", "In our tests on UO₂, CeO₂ and CeF₃, the gap in r²SCAN+U was about 1 to 3 eV too narrow (against the measured gaps in Chen and Kaltsoyannis, J. Phys. Chem. C 126, 11426, 2022; Lukens et al., Chemical Science, 2023; and Itoh et al., Journal of Luminescence, 2009).", "r²SCAN+U can choose the wrong magnetic order, or give one to a crystal that really has none."], "caution": "Some of these results are doubtful; see the notes after them.", "structure": {"cell": {"a": 4.562, "c": 23.204}, "sites": [["Ba", "2a", 0, 0, 0], ["Ba", "4e", 0, 0, 0.178], ["Ce", "4e", 0, 0, 0.4015], ["O", "2b", 0, 0, 0.5], ["O", "8g", 0, 0.5, 0.1131], ["F", "4e", 0, 0, 0.2896]], "relaxed_in": "r²SCAN+U (U = 1 eV on Ce)", "starting_structure": "a calculated one from the Alexandria database"}, "values": {"electron_mass_mₑ": 0.89, "electron_masses_by_direction_mₑ": {"in the ab plane": 0.63, "along c": 5.0}, "electron_density_of_states_mass_mₑ": 1.1, "effective_density_of_conduction_states_at_300_K_per_cm3": 2.8e+19, "distance_to_the_next_conduction_band_of_its_spin_eV": 0.04, "hole_mass_mₑ": "over 50", "hole_masses_by_direction_mₑ": {"in the ab plane": "over 50", "along c": "over 50"}, "hole_density_of_states_mass_mₑ": 35, "effective_density_of_valence_states_at_300_K_per_cm3": 5.1e+21, "distance_to_the_next_valence_band_of_its_spin_eV": 0.0}, "ground_state": {"method": "r²SCAN+U", "program": "dft", "energy_above_hull_meV_per_atom": 106, "magnetic_order": "antiferromagnetic", "kind_of_order_is_decided_in_this_method": false}, "notes_on_the_results": {"notes": ["Holes: 190 mₑ in the ab plane and 20000 along c, with a harmonic mean of 280. Their density-of-states mass, with all bands and valleys, is 34.6 mₑ. Two bands of one spin meet at the edge, to within 5 meV.", "The gap of these bands, 0.24 eV, is well under HSE06's, 1.49, so their edges may be other states than the real ones, or have other shapes.", "The conduction band may be cerium's 4f, which r²SCAN misplaces.", "The magnetic cell is twice as large as the crystal's primitive cell. That folds the bands, so the next band can be the same one, brought from another wavevector.", "The remaining notes are on the crystal's structure and ground state.", "The magnetic order is undecided, since the lowest states are too close to rank with confidence."], "on_the_method": {"known_error": "We have no test on magnets or on bands as narrow as its holes', whose masses depend strongly on the functional and the U, and whose real carriers often hop as small polarons."}}, "run_times": {"this_property": ["r²SCAN+U single point with band energies, 5 runs (24 atoms, 100 k-points, spin-polarised): from 66 s (bands at 35 k-points) to 5.8 min (bands at 320 k-points) on 16 vCPUs (Intel Xeon), summing to 16 min.", "BoltzTraP2, band interpolation and Boltzmann transport (24 atoms, 8 bands, 259 irreducible k-points): 3 s on 4 vCPUs (Intel Xeon).", "Together these used 4.2 vCPU-hours."]}}